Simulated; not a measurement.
{"material": "amorphous B₄₂H₂₃Si₂₃N₁₂ at 1.703 g/cm³", "nominal_atomic_percent": {"B": 42.0, "H": 23.0, "N": 12.0, "Si": 23.0}, "how_its_cells_were_made": "Learned potentials (NEPs) cooled 6 melts of about 118 atoms (starting temperature 2500 to 2800 K) at 5.4 to 24 K/ps, at the stated density. Of several coolings of each, the amorphous one of lowest energy was annealed by the learned potential PET-MAD. The amorphous ones were 6 from NEP89. VASP, in r²SCAN+rVV10 without spin, then relaxed each glass's atoms at 0 K. Springs hindered gas molecules from forming while it was hot. The density is an input. So fast a quench leaves far more dangling bonds than a real film has, and the composition may really crystallise or unmix.", "cell": "Number 3 of 6. One cell's values scatter about the glass's.", "atoms_in_the_cell": {"B": 49, "H": 27, "N": 14, "Si": 27}, "structure": {"method": "A learned potential's quench, last relaxed in r²SCAN+rVV10 by our DFT code.", "cubic_cell_side_angstrom": 11.38, "positions_angstrom": {"B": [[1.22, 0.7, 6.7], [4.99, 9.8, 0.48], [0.09, 11.29, 5.6], [11.15, 9.43, 10.95], [8.71, 5.88, 10.31], [6.14, 9.94, 8.99], [8.13, 7.1, 9.17], [3.48, 10.48, 11.25], [9.26, 7.17, 7.82], [9.54, 0.59, 0.79], [10.44, 1.94, 8.13], [10.34, 2.45, 6.43], [9.05, 7.58, 10.62], [4.33, 3.85, 0.89], [0.21, 10.77, 7.3], [8.17, 5.15, 2.57], [10.34, 10.74, 0.09], [10.55, 5.95, 8.04], [10.76, 7.97, 10.12], [4.34, 5.94, 2.33], [0.56, 2.27, 7.21], [4.99, 1.18, 9.65], [4.8, 11.02, 8.56], [11.1, 8.35, 3.41], [9.04, 6.99, 3.69], [4.46, 0.01, 0.99], [0.35, 3.25, 1.55], [10.2, 0.15, 8.2], [0.33, 1.69, 5.55], [6.17, 9.48, 10.66], [10.01, 10.95, 6.54], [10.9, 7.67, 8.35], [2.19, 4.89, 1.66], [3.74, 0.83, 11.02], [4.52, 9.58, 9.94], [10.18, 5.13, 9.61], [0.44, 0.85, 8.28], [6.41, 0.29, 8.82], [10.31, 6.4, 10.84], [3.56, 11.08, 9.64], [9.38, 8.38, 9.07], [7.26, 10.75, 10.04], [5.33, 1.43, 0.08], [8.85, 5.61, 8.54], [9.26, 1.13, 7.02], [6.72, 0.98, 10.48], [6.35, 11.01, 0.35], [10.1, 0.99, 5.5], [0.1, 6.4, 9.51]], "H": [[8.71, 7.41, 6.64], [10.65, 6.23, 0.72], [11.06, 5.37, 7.14], [1.26, 6.14, 9.64], [6.03, 7.0, 2.75], [8.61, 8.16, 0.18], [4.67, 2.2, 9.12], [7.97, 5.25, 11.0], [5.74, 6.43, 6.09], [2.45, 0.56, 6.63], [7.43, 5.95, 2.09], [4.03, 8.56, 9.58], [2.06, 8.9, 8.62], [9.72, 10.68, 3.83], [8.13, 3.03, 0.61], [1.26, 3.2, 7.49], [9.46, 1.01, 4.5], [2.54, 8.53, 2.31], [6.97, 7.29, 9.03], [8.19, 4.79, 7.98], [0.84, 2.24, 4.62], [9.35, 9.99, 6.3], [4.95, 8.94, 1.29], [9.89, 3.5, 6.08], [0.36, 3.01, 10.42], [6.49, 9.18, 8.14], [6.64, 8.43, 10.92]], "N": [[7.71, 3.82, 2.69], [5.02, 4.84, 1.73], [9.66, 8.23, 3.4], [5.31, 2.77, 0.76], [2.87, 3.98, 0.75], [2.95, 7.47, 4.68], [0.73, 4.58, 1.96], [5.04, 7.01, 3.0], [2.42, 1.55, 10.83], [9.47, 5.71, 3.08], [2.88, 5.94, 2.31], [0.48, 7.16, 3.04], [5.95, 7.28, 5.57], [7.58, 9.26, 4.71]], "Si": [[6.71, 10.68, 5.34], [4.65, 7.83, 4.47], [3.72, 0.39, 2.85], [10.62, 1.73, 2.08], [11.02, 5.84, 2.37], [7.87, 11.04, 1.67], [5.06, 2.1, 3.84], [8.6, 2.37, 3.21], [4.32, 10.24, 4.67], [0.69, 10.05, 4.12], [10.18, 3.12, 9.71], [4.45, 0.24, 6.66], [1.71, 2.84, 0.19], [7.58, 7.62, 5.13], [8.7, 9.7, 3.43], [2.22, 7.32, 3.1], [0.97, 8.93, 7.6], [1.7, 0.4, 9.7], [9.19, 10.32, 9.48], [1.39, 10.38, 0.38], [6.97, 0.82, 3.57], [5.99, 3.49, 2.23], [2.27, 8.93, 5.49], [1.28, 0.22, 2.44], [7.17, 0.96, 7.05], [8.51, 1.98, 11.02], [5.31, 2.35, 6.21]]}}, "density": {"method": "It's an input.", "g_per_cm3": 1.7}, "pressure": {"method": "The static pressure at that density, in r²SCAN+rVV10 by our DFT code.", "known_error": "It was within 1.5 GPa of VASP's in 19 films. It depends on the quench, and isn't a prediction of a deposited film's stress.", "gpa": -1.8}, "thermal_conductivity": {"method": "Calculated by the harmonic theory of Allen and Feldman, in r²SCAN+rVV10 without spin, by our plane-wave PAW DFT code. That relaxed the cell's atoms again at its volume, to 0.003 eV/Å, and found its force constants by perturbation theory, at 500 eV and the k-point (¼, ¼, ¼). They were interpolated to 4×4×4 wavevectors. The long-ranged forces of the Born charges are left out in this cell, and the levels there are smeared by 0.05 eV. A mode's diffusivity sums its couplings to the others by the heat flux, and we gave that sum's delta function a Gaussian's standard deviation of 1.9 meV, which is four spacings of the lower half of the modes. The modes have Bose–Einstein statistics, and the structure is frozen at every temperature. Anharmonicity, the long free paths of sound waves, any electrons' heat and a film's interfaces are left out.", "known_error": "It failed its check, and can read far too low. For 17 films of silicon nitride, silicon and carbon at room temperature, it gave a median 0.7 of the measured value, and 0.4 to 1.0 for eight in ten. It told them apart no better than one constant does. Hydrogenated silicon came out at a third of the measured value, and a bulk diamond-like carbon at under a tenth. Three carbon films read 0.8 to 1.5 at room temperature, and 0.4 to 0.9 at 100 K.", "at_300_k_w_per_m_k": 0.561, "along_x_y_and_z_at_300_k_w_per_m_k": [0.679, 0.548, 0.455], "by_temperature_w_per_m_k": {"100 K": 0.289, "150 K": 0.399, "200 K": 0.473, "250 K": 0.524, "300 K": 0.561, "400 K": 0.609, "500 K": 0.637, "600 K": 0.654}, "notes_on_the_results": {"cautions": ["Its response to a field was very uneven, or off by over 10% by the program's estimate, so it was run again without the field."]}}, "run_times": ["r²SCAN+rVV10 relaxation, perturbation theory with a field and Allen–Feldman sums in our DFT code (117 atoms): 699 s on 16 vCPUs (AMD EPYC).", "r²SCAN+rVV10 relaxation, perturbation theory and Allen–Feldman sums in our DFT code (117 atoms): 545 s on 16 vCPUs (AMD EPYC)."]}